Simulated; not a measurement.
{"formula": "Ag3ZrBr7", "space_group": "Cm", "property": "electric field gradients and quadrupole couplings", "method": {"name": "r²SCAN+rVV10", "program": "dft", "known_error": "In our tests on 74 crystals, 83 quadrupole couplings of various elements lay typically 10% from the measured ones, and within 25% four times in five, though small ones can be far off."}, "notes": ["The gradients are for atoms at rest. Vzz is the tensor's principal value of largest size. A coupling is the size of eQVzz/h, for the isotope's tabulated quadrupole moment Q (Stone, IAEA, INDC(NDS)-0833, 2021). A site's number counts its element's sites in the structure's order.", "The remaining notes are on the crystal's structure and ground state.", "r²SCAN+rVV10 puts Cu's and Ag's filled d levels too high, so such a compound's gap is typically 1 to 2 eV too narrow, and can close."], "caution": "Some of these results are doubtful; see the notes after them.", "structure": {"cell": {"a": 14.615, "b": 7.615, "c": 7.422, "beta": 128.4}, "sites": [["Ag", "2a", 0, 0, 0], ["Ag", "4b", 0.2579, 0.1964, 0.9727], ["Zr", "2a", 0.6359, 0, 0.2765], ["Br", "2a", 0.0717, 0, 0.7545], ["Br", "2a", 0.749, 0, 0.7507], ["Br", "2a", 0.5304, 0, 0.8517], ["Br", "4b", 0.2771, 0.2479, 0.3745], ["Br", "4b", 0.4923, 0.239, 1.2508]], "relaxed_in": "r²SCAN+rVV10", "starting_structure": "a calculated one from the Alexandria database"}, "values": {"sites": {"Ag1": {"Vzz_1e21_V_per_m2": -7.78, "asymmetry": 0.46}, "Ag2": {"Vzz_1e21_V_per_m2": -7.58, "asymmetry": 0.85}, "Zr": {"Vzz_1e21_V_per_m2": 1.67, "asymmetry": 0.58, "isotope": "91Zr", "quadrupole_coupling_size_MHz": 7.12, "highest_NQR_line_MHz": 2.02}, "Br1": {"Vzz_1e21_V_per_m2": 21.5, "asymmetry": 0.22, "Vzz_axis": "at 40° to its shortest bond (to Ag)", "isotope": "79Br", "quadrupole_coupling_size_MHz": 161, "highest_NQR_line_MHz": 80.9}, "Br2": {"Vzz_1e21_V_per_m2": -9.77, "asymmetry": 0.95, "Vzz_axis": "at 77° to its shortest bond (to Ag)", "isotope": "79Br", "quadrupole_coupling_size_MHz": 72.9, "highest_NQR_line_MHz": 41.6}, "Br3": {"Vzz_1e21_V_per_m2": 9.45, "asymmetry": 0.09, "Vzz_axis": "towards a neighbouring Zr", "isotope": "79Br", "quadrupole_coupling_size_MHz": 70.6, "highest_NQR_line_MHz": 35.3}, "Br4": {"Vzz_1e21_V_per_m2": 10.8, "asymmetry": 0.79, "Vzz_axis": "at 21° to its shortest bond (to Zr)", "isotope": "79Br", "quadrupole_coupling_size_MHz": 80.9, "highest_NQR_line_MHz": 44.4}, "Br5": {"Vzz_1e21_V_per_m2": 12.4, "asymmetry": 0.9, "Vzz_axis": "at 25° to its shortest bond (to Zr)", "isotope": "79Br", "quadrupole_coupling_size_MHz": 92.6, "highest_NQR_line_MHz": 52.1}}}, "ground_state": {"method": "r²SCAN+rVV10", "program": "dft", "energy_above_hull_meV_per_atom": 49, "magnetic_order": "none"}, "notes_on_the_results": {"notes": ["By Löwdin's projections, Br1's p orbital along the axis of Vzz holds 1.73 electrons, and the two across it 1.87 each on average; Br4's p orbital along the axis of Vzz holds 1.71 electrons, and the two across it 1.84 each on average; Br5's p orbital along the axis of Vzz holds 1.73 electrons, and the two across it 1.85 each on average. These counts move charge from anions to cations, so they compare only between sites with like neighbours, and to about 0.03 electron. In our tests an imbalance of under 0.2 electron followed the gradient poorly.", "Where the asymmetry is near 1, Vzz's sign and axis say little.", "The remaining notes are on the crystal's structure and ground state.", "The crystal's relaxation moved far from the starting structure."]}, "run_times": {"this_property": ["r²SCAN+rVV10 single point with electric field gradients (11 atoms, 5×5×5 k-mesh): 8 s on 16 vCPUs (AMD EPYC).", "r²SCAN+rVV10 single point (11 atoms, 5×5×5 k-mesh): 20 s on 16 vCPUs (Intel Xeon).", "Together these used 7.5 vCPU-minutes."]}}